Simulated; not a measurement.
{"formula": "MgCd4O5", "space_group": "I-4", "property": "large polarons", "method": {"name": "r²SCAN, by Fröhlich's model and Feynman's solution of it, from the band masses, the Born charges and the vibrations at Γ", "program": "dft", "known_error": "In our tests on six simple semiconductors and halides, the electrons' coupling lay within 20% of the value that follows from measurements in five (listed by Devreese, arXiv:cond-mat/0004497) and was half of it in CuCl (whose measured phonon we took from memory), and holes, edges of d or f bands and compounds of Pb, Bi or Po weren't tested."}, "notes": ["Masses are in electron masses, at the polar phonons' energy from each band edge, and α is the Fröhlich coupling. The model leaves out short-range forces, which can trap a carrier whatever its α.", "The remaining notes are on the crystal's structure and ground state.", "Another structure of this formula, one from Alexandria in space group I4/m, lies 56 meV per atom below the crystal.", "The gap of an oxide of Zn, Cd, In or tetravalent Sn in r²SCAN is often half the real one."], "caution": "Some of these results are doubtful; see the notes after them.", "values": {"electron_frohlich_coupling": 0.554, "electron_polaron_binding_meV": 32, "electron_polaron_mass_m_e": 0.18, "hole_frohlich_coupling": 2.03, "hole_polaron_binding_meV": 120, "hole_polaron_mass_m_e": null, "mean_longitudinal_polar_phonon_meV": 58}, "structure": {"cell": {"a": 7.83, "c": 4.981}, "sites": [["Mg", "2a", 0, 0, 0], ["Cd", "8g", 0.1029, 0.2948, 0.5019], ["O", "2c", 0, 0.5, 0.25], ["O", "8g", 0.0898, 0.8146, 0.7725]], "relaxed_in": "r²SCAN", "starting_structure": "a calculated one, made by putting other elements into a structure from the Materials Project or the Crystallography Open Database and relaxing it with the learned potential PET-OMat"}, "ground_state": {"method": "r²SCAN", "program": "dft", "energy_above_hull_meV_per_atom": 102, "magnetic_order": "none"}, "notes_on_the_results": {"notes": ["ε∞ is 5.23 and ε₀ is 9.89, and 1/ε∞ − 1/ε₀, as a mean over directions, is 0.0900. The longitudinal polar modes that screen most lie between 50 and 69 meV.", "Electrons, at Γ: the conductivity mass is 0.17, and α uses ⟨√m⟩² = 0.16. Summed over the polar modes, α is 0.55, and with a mean phonon of 58 meV the length √(ħ/2mω) is 20.5 Å. The polaron is bound by 32.1 meV, and its mass is 0.18.", "Holes, at Γ: the conductivity mass is 2.4, and α uses ⟨√m⟩² = 2.1, over 2 bands. Summed over the polar modes, α is 2.03, and with a mean phonon of 58 meV the length √(ħ/2mω) is 5.6 Å. The polaron is bound by 120 meV, and its mass is 3.7. The bands' mixing, which is left out, would make the polaron heavier. By direction and band, the masses run from about 0.42 to 8.8 or more, so one mass stands for them only roughly. So heavy a carrier, with so short a length, may really be a small polaron, which this model doesn't describe. The band is no ellipsoid, and by a rough estimate its warping could change the polaron's mass by over a fifth. So the polaron's mass counts as no value.", "Each band within 0.12 eV of an edge is calculated out to 0.4 Å⁻¹ from it, and interpolated smoothly between the calculated directions. The conductivity mass is from the carriers' mean squared speed in those bands, by Boltzmann's weights. Their kT is set to two fifths of the phonons' energy, so that a parabolic band's current would be carried at that energy.", "For the coupling and the range of masses, a band is taken as a parabola in each direction, which understates α and the polaron's mass where it flattens further out. Where it doesn't reach the phonons' energy, the parabola is fitted where it comes nearest to that, and is rough. In the coupling, a split-off band counts by its Boltzmann factor at 300 K, or is left out if it's over 0.04 eV away and flat in some direction. A polaron's mass is the conductivity mass times the factor that Feynman's whole solution gives for the ellipsoid that best fits its band.", "With so narrow a calculated gap, ε∞ and a light band's mass can be far off, and the polarons' values with them."]}, "run_times": {"this_property": ["r²SCAN DFPT Γ-point phonons, permittivity and Born charges with their ground state (10 atoms, 256 k-points, 12×12×12 k-mesh for the density and further k-points of its own for the field's response): 3.1 min on 16 vCPUs (AMD EPYC).", "r²SCAN single point with band energies (10 atoms, 160 k-points, bands at 49 k-points): 15 s on 4 vCPUs (AMD EPYC).", "Together these used 51 vCPU-minutes."]}}